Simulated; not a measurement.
{"formula": "Ac(NO3)2Br", "space_group": "C2/c", "property": "band gap", "method": {"name": "HSE06, without phonons or spin–orbit coupling, but for the values that name the coupling", "program": "dft", "known_error": "In our tests on crystals other than halides to which it gave 4 to 6 eV, HSE06 missed 14 measured band gaps by 0.4 eV on average, nearly always too narrow, and 28 edges of absorption by as much, either way."}, "notes": ["HSE06's band edges were sought on its k-mesh, at points where the ground state's bands lie at or near their edges, and where its own levels pointed to a narrower gap. So a place that symmetry doesn't fix is usually taken from those bands, and is only rough.", "The change that spin–orbit coupling makes to the gap is from HSE06 made self-consistent with it.", "Coordinates of k are in the reciprocal axes of the conventional cell."], "structure": {"cell": {"a": 6.244, "b": 11.637, "c": 8.845, "beta": 95.24}, "sites": [["Ac", "4e", 0, 0.0899, 0.25], ["N", "8f", 0.2467, 0.3692, 0.3476], ["Br", "4e", 0, 0.6286, 0.25], ["O", "8f", 0.1323, 0.2904, 0.3843], ["O", "8f", 0.1538, 0.0667, 0.5508], ["O", "8f", 0.2287, 0.1077, 0.7871]], "relaxed_in": "r²SCAN", "starting_structure": "a calculated one from the Alexandria database"}, "values": {"band_gap_eV": 4.36, "gap_type": "indirect", "valence_top_at": "Γ", "conduction_bottom_at": "near k = (0.23, 1, 0.38)", "least_direct_gap_eV": 4.4, "least_direct_gap_at": "near k = (0.33, 1, −0.5)", "band_gap_with_spin_orbit_eV": 4.24, "least_direct_gap_with_spin_orbit_eV": 4.31}, "ground_state": {"method": "r²SCAN", "program": "dft", "energy_above_hull_meV_per_atom": 16, "band_gap_eV": 3.37, "band_gap_with_spin_orbit_eV": 3.26, "magnetic_order": "none"}, "run_times": {"this_property": ["HSE06 single point with band energies, 2 runs (20 atoms): 10 s (12 k-points, bands at 3 k-points) and 14 s (18 k-points, bands at 6 k-points) on 16 vCPUs (AMD EPYC).", "HSE06+SOC single point with band energies (20 atoms, 12 k-points, bands at 3 k-points): 8.2 min on 32 vCPUs (Intel Xeon).", "Together these used 4.5 vCPU-hours."]}}